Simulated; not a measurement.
{"formula": "Pu3IBr7", "space_group": "Cm", "property": "magnetic ordering temperature, exchange couplings and magnons", "method": {"name": "r²SCAN linear response, with a classical Monte Carlo", "program": "The DFT code and UppASD 6.0.2", "known_error": "Our tests had too few crystals with such spins to give its error, but a weak ferromagnet's temperature can be over ten times too high."}, "notes": ["These values belong to the calculated collinear order, which may well not be the real one, and another order would have others.", "The spins are turned slightly, with all the electrons free to relax, and the energy is mapped on E = −Σ J e·e over pairs of unit vectors, so a positive J favours parallel spins.", "The response is on a k-mesh of 245 points, with 122 empty bands and a smearing of 0.1 eV.", "The Curie–Weiss temperature is much rougher than an ordering temperature, and can have the wrong sign where couplings compete.", "An element's sites are numbered as they come in the structure.", "The remaining notes are on the crystal's structure and ground state.", "A partly filled 5f shell has several states in r²SCAN, and a calculation can end in one that is up to 0.1 eV per atom above the lowest, with another gap and another ranking of the magnetic orders. In our tests, r²SCAN's volumes for metals with moments on plutonium ran from 6% too small to 10% too large. In our tests, r²SCAN put plutonium's dihalides, Pu₂Cl₅ and Pu₂Br₅ 50 to 150 meV per atom below mixtures of the metal and the trihalide. That is doubtful, since a study of the phase diagram of Pu and PuCl₃ found no lower chloride (Los Alamos report LADC-5728).", "The ground state's moments on plutonium are the spins alone, without the orbital moments that spin–orbit coupling brings. The real moments on plutonium, and their order, may be quite different, and in many such metals they vanish.", "Without a U, r²SCAN+rVV10 can turn an insulating oxide or halide with moments into a metal.", "r²SCAN+rVV10 can give a metal moments that are too large, or that the real one lacks, and can choose the wrong order."], "caution": "Some of these results are doubtful; see the notes after them.", "values": {"curie_temperature_K": null}, "structure": {"cell": {"a": 12.716, "b": 8.671, "c": 9.736, "beta": 128.8}, "sites": [["Pu", "2a", 0, 0, 0], ["Pu", "4b", 0.2565, 0.248, 0.4934], ["I", "2a", 0.6891, 0, 0.6668], ["Br", "2a", 0.2148, 0, 0.6526], ["Br", "2a", 0.2924, 0, 0.3139], ["Br", "2a", 0.7973, 0, 0.3374], ["Br", "4b", 0.0332, 0.2315, 0.8168], ["Br", "4b", 0.4738, 0.2612, 0.1838]], "relaxed_in": "r²SCAN+rVV10", "starting_structure": "a calculated one from the Alexandria database"}, "ground_state": {"method": "r²SCAN+rVV10", "program": "dft", "energy_above_hull_meV_per_atom": 60, "magnetic_order": "ferromagnetic"}, "notes_on_the_results": {"notes": ["Because of the f moments of Pu, none of the figures below is given as a value.", "An oxide or a halide without a gap is often a false metal, whose couplings can be far from the real crystal's.", "In this calculation it is a metal. Its spins are Pu1 5.33 and Pu2 5.33 μB, with what they induce around them. Spin–orbit coupling is left out, and the functional describes the f moments of Pu badly, so what follows may be far from the truth.", "The chief couplings in meV, each with the first atom's number of such neighbours: Pu2–Pu2 +5.1 (1 at 4.30 Å), +4.4 (1 at 4.37 Å), +0.08 (2 at 7.70 Å), +0.01 (2 at 7.70 Å); Pu1–Pu2 +7.6 (2 at 4.32 Å), +8.8 (2 at 4.42 Å).", "All of one atom's couplings add up to: Pu1 +33.7, Pu2 +26.5 meV. The model fades them out between 7 and 14 Å, and each sum is of the faded ones, though the chief couplings are given whole.", "In the model this order is stable against every small turn, so no spiral, canting or other order lies lower.", "In a classical Monte Carlo (UppASD) it orders at 55 K, against 113 K in mean field. The Curie–Weiss temperature is +112 K.", "Magnons, by UppASD's linear spin-wave theory without anisotropy: their band is 19 meV wide, and the stiffness D of ħω = Dq² is 19 meV Å², the geometric mean of three principal values that run from 2.3 to 62. That is an exchange stiffness A of 0.29 pJ/m. The higher magnons would be broadened by the electrons' spin flips.", "The remaining notes are on the crystal's structure and ground state.", "The ground state's Fermi level lies less than 0.1 eV above a gap of about 0.4 eV, with 1 electron between them for every 11 atoms. DFT can miss strong correlation in the 5f bands of plutonium, so the real states at the Fermi level may be quite different."]}, "run_times": {"this_property": ["r²SCAN single point (11 atoms, 36 k-points, spin-polarised, light settings): 4.3 min on 4 vCPUs (Intel Xeon).", "r²SCAN single point with exchange couplings (11 atoms, 245 k-points, spin-polarised): 42 min on 32 vCPUs (Intel Xeon).", "UppASD, classical Heisenberg Monte Carlo temperature scan with the model's ground state and spin waves (3 spins and 124 couplings per cell, supercells of some thousands of spins): 17 s on 16 vCPUs (Intel Xeon).", "Together these used 23 vCPU-hours."]}}